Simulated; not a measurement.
{"property": "how strain changes a point defect's energies", "host": "B2 RuAl", "formula": "RuAl", "defect": "Si on a site of Al", "symbol": "Si_Al", "method": "Plane-wave PAW DFT in our DFT code, in a supercell of 128 sites with 6×6×6 k-points, Methfessel–Paxton smearing of 0.2 eV and the defect's own symmetry, at 0 K and without vibrations, dispersion or spin–orbit coupling. It started on that site and was rattled and relaxed, and no other site was searched. PBEsol relaxed the atoms to 0.005 eV/Å without strain, and to 0.01 at each strain of the series. r²SCAN and RPBE each moved the atoms again, without strain. Each method has its own lattice and elastic constants, and its cutoff's middle is 390 eV in PBEsol, 450 eV in r²SCAN and 390 eV in RPBE. Each relaxed cell was searched for lower electronic states of that symmetry. A strained one starts from the unstrained structure and magnetic order, so another form may come lower under strain. Dipoles come from the stress less the perfect supercell's, averaged over the defect's own symmetry.", "known_error": "On about 4×4×4 k-points the main method (PBEsol, or RPBE in Fe, Co and Ni) missed 63 measured volumes of solutes and vacancies in elemental metals by just over 25% of their mean size on average, with every clear sign right, which narrowly fails a mark that was set beforehand. It was worst in iron and for both vacancies that were checked, whose contractions came out about twice the measured ones. No compound was checked. The series' departures from straight lines depend on the k-mesh, and are unsure.", "definitions": "Strain and stress are positive in tension. The conventional cell's a lies along x and its b in the plane of x and y, and tensors are listed as xx, yy, zz, yz, xz and xy. The elastic dipole is minus the formation energy's slope in the strain, with the atoms' chemical potentials fixed. The relaxation volume is that energy's slope in the pressure, where 1 Å³ is 6.24 meV/GPa. It's the crystal's change of volume at a fixed number of sites. An atom's listed neighbours are only its nearest, and may leave out bonds that are over about a tenth longer. Under biaxial strain the crystal is a film on the named plane with a free face, and under uniaxial stress a bar along the named direction with free sides, both by linear elasticity.", "notes": [], "host_crystal": {"space_group": "Pm-3m", "a_b_c_Å": {"PBEsol": [2.976, 2.976, 2.976], "r²SCAN": [2.983, 2.983, 2.983], "RPBE": [3.021, 3.021, 3.021]}, "volume_per_atom_Å3": {"PBEsol": 13.18, "r²SCAN": 13.27, "RPBE": 13.79}, "bulk_modulus_GPa": {"PBEsol": 219, "r²SCAN": 221, "RPBE": 194}, "elastic_constants_in_PBEsol_GPa": {"C11": 337, "C12": 160, "C44": 136}}, "structure_in_PBEsol": {"point_group_within_0.04_Å": "m-3m", "in_words": "One Si has 8 Ru at 2.52 Å, and lies on a site of Al, which in the perfect crystal has 8 neighbours at a mean 2.58 Å.", "nearest_atoms_Å": ["Si 0.00 0.00 0.00", "Ru -1.45 -1.45 -1.45", "Ru -1.45 -1.45 1.45", "Ru 1.45 -1.45 -1.45", "Ru 1.45 -1.45 1.45", "Ru -1.45 1.45 -1.45", "Ru 1.45 1.45 -1.45", "Ru -1.45 1.45 1.45", "Ru 1.45 1.45 1.45"]}, "Bader_charges_and_volumes_in_PBEsol": "Si +0.64 e and 10.2 Å³; the perfect host's Al +1.95 e and 5.3 Å³; the perfect host's Ru -1.95 e and 21.1 Å³", "elastic_dipole_eV": {"PBEsol": [-3.1, -3.1, -3.1, 0.0, 0.0, 0.0], "r²SCAN": [-3.2, -3.2, -3.2, 0.0, 0.0, 0.0], "RPBE": [-3.0, -3.0, -3.0, 0.0, 0.0, 0.0]}, "relaxation_volume_Å3": {"PBEsol": -2.3, "r²SCAN": -2.4, "RPBE": -2.5}, "slopes_of_the_formation_energy": {"meV_per_%_of_biaxial_strain": {"(0 0 1)": {"PBEsol": 32, "r²SCAN": 35, "RPBE": 32}}, "meV_per_%_of_strain_under_uniaxial_stress": {"[1 0 0]": {"PBEsol": 11, "r²SCAN": 12, "RPBE": 11}}}, "agreement_of_the_methods": "Each of the defect's volumes and slopes has 3 methods. Of the 3 that aren't close to zero, they agree on every sign, and their range is a median 8% of the largest size. With PBEsol in VASP at 600 eV, on the same lattice, elastic constants and k-points, the relaxation volume of the defect is -2.5 Å³ against -2.3, which differs by 2% of the host's volume per atom. Its dipole's components change by up to 0.4 eV and its principal values by 0.4, of at most 3.1.", "series_in_PBEsol": {"hydrostatic_pressure": {"volume_change_%": [-1.5, 0.0, 1.5], "pressure_GPa": [3.41, 0.0, -3.17], "defect": {"change_in_formation_energy_meV": [-47, 0, 46], "mean_distance_from_Si_to_its_8_nearest_Ru_Å": [2.508, 2.519, 2.529]}}, "biaxial_strain_on_(0 0 1)": {"strain_%": [-2.0, -1.0, 0.0, 1.0, 2.0], "stress_GPa": [-7.35, -3.56, 0.0, 3.35, 6.53], "volume_change_per_unit_strain": 1.05, "defect": {"change_in_formation_energy_meV": [-56, -30, 0, 35, 74], "mean_distance_from_Si_to_its_8_nearest_Ru_Å": [2.505, 2.511, 2.519, 2.526, 2.533]}}, "uniaxial_stress_along_[1 0 0]": {"strain_%": [-1.0, 0.0, 1.0], "stress_GPa": [-2.4, 0.0, 2.28], "volume_change_per_unit_strain": 0.36, "defect": {"change_in_formation_energy_meV": [-10, 0, 12], "mean_distance_from_Si_to_its_8_nearest_Ru_Å": [2.516, 2.519, 2.521]}}}, "run_times": ["PBEsol relaxation, in our DFT code (128 atoms): 20 s on 32 vCPUs (AMD EPYC).", "PBEsol relaxation and search for lower states of the perfect supercell, in our DFT code (128 atoms): 69 s on 32 vCPUs (AMD EPYC).", "PBEsol relaxation and search for lower states, in our DFT code (128 atoms): 150 s on 32 vCPUs (AMD EPYC).", "PBEsol relaxations and searches for lower states under strain of the perfect supercell, in our DFT code, 3 runs (128 atoms): 167 to 805 s each on 32 vCPUs (AMD EPYC).", "PBEsol relaxations and searches for lower states under strain, in our DFT code, 3 runs (128 atoms): 349 to 855 s each on 32 vCPUs (AMD EPYC).", "r²SCAN relaxation and search for lower states of the perfect supercell, in our DFT code (128 atoms): 114 s on 32 vCPUs (AMD EPYC).", "r²SCAN relaxation and search for lower states, in our DFT code (128 atoms): 259 s on 32 vCPUs (AMD EPYC).", "RPBE relaxation and search for lower states of the perfect supercell, in our DFT code (128 atoms): 80 s on 32 vCPUs (AMD EPYC).", "RPBE relaxation and search for lower states, in our DFT code (128 atoms): 157 s on 32 vCPUs (AMD EPYC)."]}